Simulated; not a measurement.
{"formula": "MgInAlS4", "space_group": "I-4", "property": "lattice thermal conductivity", "of": {"temperature_K": 300}, "method": {"name": "the phonons' Boltzmann equation with three-phonon, four-phonon and isotope scattering, and wave-like tunnelling between branches, on forces from r²SCAN", "program": "The DFT code, phono3py 4.13 and FourPhonon 1.3, with our own scripts for the force constants", "known_error": "In our test of r²SCAN near 300 K on 44 crystals that are bonded in three dimensions, it lay typically 13% above single crystals' measured values and 50% above polycrystals', and one in ten was off by a factor of 2."}, "notes": ["In and Al are ordered here on sites with like surroundings, over which a real sample may mix them at random. The conductivity is the ordered model's. Scattering by disorder is left out, so the disordered alloy's may be several times lower, above all where it mixes unlike masses.", "The conductivity is a mean over directions, for the perfect lattice as it is at 0 K, whether or not that survives to this temperature.", "The force constants were fitted to the forces in 206 randomly displaced supercells, with Born charges found by perturbation theory with r²SCAN.", "The strongest bonds set the cubic forces' share, which says little of a loosely held atom.", "The carriers' medians are weighted by the heat that each mode carries, and that of the free path needn't be the product of the other two. These medians follow whichever modes still carry the heat, so more scattering can raise them.", "Branches are counted from the lowest at each wavevector.", "The phonons' mesh has 1,694 wavevectors, and a listed mode's share of the heat is that of all its equivalent wavevectors together. The modes nearest Γ also stand for the longer waves that the mesh misses, so their shares, and those of the lowest frequencies, depend on the mesh.", "Tunnelling between branches is in the conductivity, and is left out of the shares of the heat and of the medians.", "The grains' walls are taken to scatter every phonon. The values by axis within one grain include tunnelling.", "Wavevectors q are in the reciprocal axes of the conventional cell.", "The remaining notes are on the crystal's structure and ground state.", "The gap in r²SCAN is typically 20 to 30% too narrow, by our tests."], "values": {"conductivity_W_per_m_K": 8.0, "conductivity_by_axis_W_per_m_K": {"a": 7.2, "b": 7.2, "c": 9.5}, "isotopically_pure_conductivity_W_per_m_K": 8.0, "conductivity_in_100_nm_grains_W_per_m_K": 3.6, "conductivity_by_axis_within_one_100_nm_grain_W_per_m_K": {"a": 3.3, "b": 3.3, "c": 4.3}, "frequency_below_which_heat_is_carried_in_100_nm_grains_cm-1": {"50%": 53, "90%": 127}, "percent_of_heat_by_the_lowest_three_branches_in_100_nm_grains": 85, "lattice_thermal_diffusivity_mm2_per_s": 5.3, "isochoric_heat_capacity_MJ_per_m3_K": 1.5, "heat_carriers": {"median_free_path_nm": 120, "median_speed_km_per_s": 2.6, "median_lifetime_ps": 38, "percent_of_heat_capacity_that_carries_half_the_heat": 0.8}, "frequency_below_which_heat_is_carried_cm-1": {"50%": 39, "90%": 71}, "percent_of_heat_by_frequency_cm-1": {"0 to 20": 17, "20 to 40": 33, "40 to 60": 30, "60 to 80": 13, "80 to 100": 1, "100 to 120": 1, "over 120": 5}, "percent_of_heat_by_branch": {"1": 36, "2": 33, "3": 24, "4": 1, "5": 0, "6": 1, "7 to 21": 5}, "modes_that_carry_the_most_heat": [{"branch": 2, "at": "q = (1/11, 0, 0)", "equivalent_wavevectors": 4, "frequency_cm-1": 17, "speed_km_per_s": 3.1, "lifetime_ps": 280, "percent_of_heat": 3.8}, {"branch": 3, "at": "q = (1/11, 0, 0)", "equivalent_wavevectors": 4, "frequency_cm-1": 23, "speed_km_per_s": 4.2, "lifetime_ps": 140, "percent_of_heat": 3.5}, {"branch": 3, "at": "q = (1/11, 0, 1/7)", "equivalent_wavevectors": 8, "frequency_cm-1": 34, "speed_km_per_s": 4.7, "lifetime_ps": 62, "percent_of_heat": 3.2}, {"branch": 2, "at": "q = (1/11, 0, 1/7)", "equivalent_wavevectors": 8, "frequency_cm-1": 23, "speed_km_per_s": 3.3, "lifetime_ps": 98, "percent_of_heat": 2.5}, {"branch": 1, "at": "q = (1/11, 0, 0)", "equivalent_wavevectors": 4, "frequency_cm-1": 13, "speed_km_per_s": 2.5, "lifetime_ps": 260, "percent_of_heat": 2.4}, {"branch": 3, "at": "q = (0, 0, 1/7)", "equivalent_wavevectors": 2, "frequency_cm-1": 20, "speed_km_per_s": 4.2, "lifetime_ps": 220, "percent_of_heat": 2.3}, {"branch": 1, "at": "q = (1/11, 0, 1/7)", "equivalent_wavevectors": 8, "frequency_cm-1": 13, "speed_km_per_s": 1.9, "lifetime_ps": 260, "percent_of_heat": 2.2}, {"branch": 2, "at": "q = (0, 0, 1/7)", "equivalent_wavevectors": 2, "frequency_cm-1": 15, "speed_km_per_s": 3.1, "lifetime_ps": 350, "percent_of_heat": 2.0}], "heat_capacity_weighted_anharmonic_linewidth_percent_of_frequency": 1.1, "cubic_forces_at_classical_thermal_displacements_percent_of_harmonic": 19, "four_phonon_percent_of_heat_carrying_phonons_scattering": 8, "tunnelling_percent_of_conductivity": 1}, "structure": {"cell": {"a": 5.716, "c": 10.312}, "sites": [["Mg", "2a", 0, 0, 0], ["In", "2b", 0, 0, 0.5], ["Al", "2c", 0, 0.5, 0.25], ["S", "8g", 0.2371, 0.2599, 0.1368]], "relaxed_in": "r²SCAN", "starting_structure": "a calculated one, made by putting other elements into a structure from the Materials Project or the Crystallography Open Database and relaxing it with the learned potential PET-OMat"}, "ground_state": {"method": "r²SCAN", "program": "dft", "energy_above_hull_meV_per_atom": 15, "magnetic_order": "none"}, "notes_on_the_results": {"notes": ["The conductivity would be 9% higher without four-phonon scattering, and unchanged in the relaxation-time approximation.", "Our own correction for the longest sound waves, which phono3py's mesh samples poorly, gives 12% of the conductivity.", "By the fitted force constants, the lowest optical mode at Γ is 102 cm⁻¹, moving the atoms mostly perpendicular to c, with 62% of its kinetic energy on S and 28% on In; and the lowest mode of the waves that double the cell, at q = (1/2, 0, 1/2), is 49 cm⁻¹, with 52% of its kinetic energy on In and 34% on S. A mode can be low because its atoms are heavy, so these shares needn't show which atom is held most loosely.", "A separate calculation of its harmonic spectrum, by frozen waves, found no imaginary mode at its own wavevectors."]}, "run_times": {"this_property": ["Drawing of randomly displaced supercells: 1 s on 4 vCPUs (AMD EPYC).", "r²SCAN single point, 180 runs: from 6 s (21 atoms, 12 k-points) to 27 s (35 atoms, 9 k-points) on 4 vCPUs, summing to 40 min.", "r²SCAN single point, 30 runs: from 5 s to 15 s (both of those: 35 atoms, 12 k-points) on 16 vCPUs (AMD EPYC), summing to 4.4 min.", "r²SCAN DFPT permittivity and Born charges with their ground state (7 atoms, 4×4×4 k-mesh, further k-points of its own for the field's response): 25 s on 4 vCPUs (AMD EPYC).", "phono3py and FourPhonon, phonon Boltzmann transport with three-phonon scattering and randomly sampled four-phonon processes, after a fit of force constants to given forces (7 atoms, 1,694 three-phonon q-points): 4.9 min on 16 vCPUs (AMD EPYC).", "Together these used 5.2 vCPU-hours."]}}